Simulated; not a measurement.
{"material": "amorphous SiO₂/largely crystalline HfO₂ with an oxide layer of 75% U and 25% Al", "family": "dipole layers between amorphous silica and largely crystalline hafnia", "design": {"dopant": "U", "codopant": "Al", "share": 25}, "added_cations_1e14_per_cm2": {"Al": 1.81, "U": 5.44}, "method": "Learned potentials made this structure. NEP89 quenched the two films, and PET-MAD relaxed them, and then, with every mass set to 25 u, melted the middle of the stack at 5000 K, held it at 3200 K for 4.5 ps, cooled it to 1400 K in 9 ps and then to 100 K, and relaxed it. r²SCAN at 500 eV (PAW, Γ point, dipole correction) then relaxed it for up to 12 steps, towards 0.12 eV/Å. Atoms tagged 0 stayed where the potentials put them, and those tagged 2 moved as one body. The undoped stacks' and crystalline oxides' values were calculated beforehand in the DFT code, with the same PAW files. A threshold shift is the vacuum step of a blank, which is the same stack with a layer of HfO₂, less this stack's.", "check_against_measurements": "This method missed its check: for six elements, differences between mean shifts were 0.32 V off, where 0.25 was allowed and predicting no change gives 0.44. That supports a large change's direction, and not its size. The other quantities are unchecked. Measured with Al alone, in other stacks: +40 mV for each 10¹⁴/cm² (Suarez-Segovia et al., IEEE Electron Device Letters), and +0.12 V for 0.56 nm of its oxide (Zheng et al., IEEE Transactions on Electron Devices, 2022). No measured shift was compared for U.", "limits": "There is no silicon channel, gate metal or fixed charge, and the layer was put at the interface by hand. The potentials have no explicit long-range electrostatics. PET-MAD's energies favour large dipoles more than r²SCAN's do, so it probably exaggerates differences between layers. The slab's free faces can set its gap. The melt's height is fixed by an assumed volume for each oxide, which the added thickness mostly repeats.", "note": "This is one small glass. Its step scatters from glass to glass by 0.6 to 1.2 V, depending on the layer, so only the mean of many is a prediction. A state's shares are as the DFT code divides it among the atoms, and another division would give other shares.", "zero_of_the_shifts": "The blank only adds HfO₂ to HfO₂, which should shift nothing, yet its vacuum step lies 0.26 ± 0.05 V from that of the stack with no layer, for an unknown cause. So the zero of these shifts is unsure by about that much, and those from the blank were mostly more negative than the measured ones. This layer's mean shift is negative from the blank and positive from the stack with no layer, so the calculation doesn't show which way it moves a threshold.", "threshold_shift_of_all_cells_V": {"mean": -0.113, "standard_error": 0.063, "cells": 118, "mean_from_the_stack_with_no_layer": 0.161}, "r2SCAN": {"vacuum_step_hafnia_less_silica_eV": -1.333, "slab_gap_eV": 1.483, "highest_filled_state_shares": {"O": 0.71, "Si": 0.0, "Hf": 0.0, "U": 0.27, "Al": 0.01}, "lowest_empty_state_shares": {"O": 0.1, "Si": 0.0, "Hf": 0.0, "U": 0.9, "Al": 0.0}, "threshold_shift_V": -0.357, "largest_force_left_eV_per_angstrom": 0.094, "dopants": {"Al": {"effective_coordination_number": 3.94, "oxygen_bond_angstrom": 1.778, "share_of_its_oxygens_on_Si": 0.14, "share_of_its_oxygens_on_Hf": 0.29}, "U": {"effective_coordination_number": 3.87, "oxygen_bond_angstrom": 1.96, "share_of_its_oxygens_on_Si": 0.04, "share_of_its_oxygens_on_Hf": 0.35}}, "Si_O_Si_bridges": 47, "oxygens_on_one_Si": 2, "O_O_bonds": 0}, "structure_from_the_learned_potentials": {"cell_angstrom": [10.5, 10.5, 30.0], "elements": "O O O O O O O O O Si O O Si Si O Si Si Si O O O O O O O Si O O O O O Si O O O O O O O O O O Si Si Si O Si O O O Si O O O Si Si O O Si Si Si O Si O Si Si O O Si O Si Si O Hf O O O O O O O Hf Hf O O O Hf Hf O Hf O O O Hf Hf O Hf O O O Hf O O O O O O Hf O O O O Hf O O Hf O Hf Hf O O O O Hf O Hf O O O O O Hf O Hf Hf O Hf Hf O Hf O Hf O O O O U O U O O U Al O O O O O U O O O O O O Al U O O O O O U", "tags": "10010001001010111010110111011000110111100011001000000010111011111011000022212112122111212112221111111212121121222111112212211211122222122122212211111111111111111111111111111", "positions_angstrom": [[2.313, 2.591, 10.237], [7.977, 2.748, 6.898], [0.426, 9.484, 7.48], [2.663, 9.626, 12.438], [2.584, 2.646, 5.77], [4.185, 0.449, 6.231], [9.515, 9.741, 5.293], [1.617, 5.767, 9.899], [2.039, 4.202, 7.796], [7.746, 1.691, 8.093], [0.08, 9.787, 12.256], [6.371, 1.012, 7.636], [2.547, 1.165, 9.491], [0.568, 9.525, 5.853], [1.723, 4.363, 12.11], [5.28, 4.96, 9.738], [1.495, 5.864, 11.507], [9.56, 9.828, 8.268], [6.336, 9.987, 10.272], [1.297, 8.131, 5.356], [8.588, 6.186, 10.1], [4.06, 0.628, 9.71], [8.597, 4.931, 5.656], [8.582, 8.164, 11.857], [7.471, 1.936, 9.69], [2.246, 2.853, 11.857], [0.085, 3.268, 6.268], [5.816, 5.998, 14.034], [5.639, 5.861, 11.106], [8.351, 9.051, 7.512], [9.152, 0.88, 8.098], [5.559, 10.349, 6.889], [3.715, 2.713, 12.522], [0.002, 6.339, 11.907], [2.138, 6.81, 7.532], [1.559, 0.139, 10.267], [9.604, 9.379, 9.802], [5.942, 1.494, 11.814], [5.531, 10.405, 14.768], [9.245, 4.48, 8.24], [2.243, 1.184, 7.922], [7.773, 6.522, 7.607], [8.938, 6.604, 11.616], [3.518, 8.317, 11.943], [9.147, 3.828, 6.732], [1.614, 5.299, 5.473], [5.152, 2.882, 11.831], [8.038, 7.598, 5.27], [1.598, 0.23, 5.52], [6.657, 4.666, 8.867], [1.607, 3.85, 6.278], [4.051, 5.562, 8.79], [10.165, 6.702, 6.636], [6.602, 9.758, 5.749], [7.021, 0.846, 10.829], [1.216, 6.734, 6.197], [1.434, 1.573, 12.48], [0.019, 1.061, 15.556], [4.87, 9.713, 9.646], [2.69, 1.112, 6.353], [6.335, 5.438, 12.568], [2.592, 6.964, 12.017], [9.255, 9.544, 11.376], [4.002, 8.571, 10.393], [1.446, 0.042, 11.895], [8.066, 5.465, 8.788], [4.891, 3.51, 10.348], [7.906, 5.795, 12.547], [8.619, 6.443, 6.234], [5.19, 9.317, 8.121], [2.451, 5.576, 8.544], [8.099, 9.102, 5.9], [5.564, 3.98, 22.912], [4.094, 7.48, 24.3], [2.799, 2.233, 24.675], [4.349, 3.892, 18.684], [5.241, 9.23, 24.725], [1.752, 5.734, 21.094], [9.775, 0.531, 19.058], [8.094, 3.981, 22.722], [5.656, 5.966, 16.985], [6.681, 5.73, 23.203], [1.43, 2.233, 23.2], [1.839, 4.231, 19.021], [9.44, 5.754, 20.991], [9.863, 5.947, 14.985], [1.431, 9.232, 23.197], [0.36, 5.784, 19.521], [10.492, 2.23, 24.726], [3.08, 0.447, 20.523], [9.449, 9.254, 20.872], [2.8, 9.235, 24.672], [2.798, 5.736, 24.674], [4.094, 0.48, 24.302], [8.34, 3.976, 20.652], [4.442, 0.505, 18.777], [3.133, 4.0, 20.532], [2.745, 6.066, 16.807], [2.963, 9.725, 16.766], [9.441, 2.207, 20.926], [5.794, 9.211, 19.305], [2.844, 7.482, 22.715], [6.905, 7.459, 19.139], [5.239, 5.729, 24.725], [0.137, 5.757, 17.411], [8.049, 5.733, 24.679], [6.928, 2.276, 21.052], [5.773, 2.258, 19.289], [0.314, 3.982, 22.913], [6.933, 9.194, 21.06], [0.315, 7.482, 22.912], [10.492, 9.232, 24.725], [9.345, 7.481, 24.305], [7.397, 4.101, 15.299], [1.379, 4.053, 15.528], [5.8, 5.708, 19.201], [6.942, 4.004, 19.109], [0.365, 9.187, 19.375], [4.093, 3.979, 24.303], [8.094, 0.482, 22.72], [1.713, 9.228, 21.063], [8.05, 2.234, 24.68], [8.096, 7.48, 22.721], [0.388, 2.231, 19.37], [4.269, 5.726, 20.579], [6.682, 2.232, 23.205], [1.707, 2.235, 20.948], [4.325, 4.062, 15.656], [4.383, 7.515, 18.727], [2.844, 0.482, 22.716], [5.566, 0.482, 22.913], [9.347, 0.48, 24.304], [0.315, 0.482, 22.909], [1.429, 5.733, 23.199], [3.078, 7.484, 20.542], [5.241, 2.231, 24.73], [6.682, 9.231, 23.202], [8.371, 0.498, 20.624], [5.568, 7.481, 22.912], [9.344, 3.981, 24.306], [8.05, 9.234, 24.678], [8.307, 7.48, 20.64], [2.842, 3.982, 22.718], [10.491, 5.732, 24.727], [1.309, 8.167, 14.876], [1.679, 7.48, 19.154], [4.865, 0.489, 16.598], [5.917, 9.351, 17.168], [9.427, 3.641, 15.213], [7.79, 8.326, 14.769], [4.241, 9.225, 20.658], [6.006, 8.3, 14.633], [4.19, 7.015, 17.036], [1.762, 0.287, 19.034], [5.899, 2.045, 17.192], [4.332, 7.925, 15.501], [0.372, 9.089, 17.238], [4.227, 2.223, 20.67], [1.395, 0.255, 16.439], [6.096, 3.854, 12.694], [9.614, 3.513, 13.445], [8.311, 0.324, 11.638], [3.213, 1.638, 16.029], [6.921, 5.722, 21.025], [9.294, 3.274, 16.947], [5.891, 4.898, 15.543], [0.658, 6.949, 16.059], [9.849, 3.987, 19.286], [6.924, 0.476, 19.214], [9.676, 7.466, 19.146], [4.864, 8.259, 12.83], [1.33, 2.288, 17.52], [2.752, 3.832, 16.855]]}, "structure_after_r2SCAN": {"cell_angstrom": [10.5, 10.5, 30.0], "elements": "O O O O O O O O O Si O O Si Si O Si Si Si O O O O O O O Si O O O O O Si O O O O O O O O O O Si Si Si O Si O O O Si O O O Si Si O O Si Si Si O Si O Si Si O O Si O Si Si O Hf O O O O O O O Hf Hf O O O Hf Hf O Hf O O O Hf Hf O Hf O O O Hf O O O O O O Hf O O O O Hf O O Hf O Hf Hf O O O O Hf O Hf O O O O O Hf O Hf Hf O Hf Hf O Hf O Hf O O O O U O U O O U Al O O O O O U O O O O O O Al U O O O O O U", "tags": "10010001001010111010110111011000110111100011001000000010111011111011000022212112122111212112221111111212121121222111112212211211122222122122212211111111111111111111111111111", "positions_angstrom": [[2.323, 2.603, 10.232], [7.977, 2.748, 6.898], [0.426, 9.484, 7.48], [2.661, 9.646, 12.409], [2.584, 2.646, 5.77], [4.185, 0.449, 6.231], [9.515, 9.741, 5.293], [1.611, 5.757, 9.897], [2.039, 4.202, 7.796], [7.746, 1.691, 8.093], [0.086, 9.805, 12.244], [6.371, 1.012, 7.636], [2.555, 1.178, 9.485], [0.568, 9.525, 5.853], [1.738, 4.37, 12.119], [5.277, 4.967, 9.722], [1.476, 5.859, 11.5], [9.56, 9.828, 8.268], [6.328, 10.011, 10.288], [1.297, 8.131, 5.356], [8.575, 6.179, 10.108], [4.069, 0.647, 9.709], [8.597, 4.931, 5.656], [8.607, 8.175, 11.845], [7.469, 1.953, 9.684], [2.25, 2.859, 11.848], [0.085, 3.268, 6.268], [5.639, 6.062, 13.969], [5.593, 5.901, 11.07], [8.351, 9.051, 7.512], [9.152, 0.88, 8.098], [5.559, 10.349, 6.889], [3.717, 2.691, 12.51], [-0.025, 6.301, 11.902], [2.138, 6.81, 7.532], [1.556, 0.155, 10.249], [9.621, 9.376, 9.798], [5.993, 1.543, 11.837], [5.04, 10.458, 14.653], [9.245, 4.48, 8.24], [2.243, 1.184, 7.922], [7.773, 6.522, 7.607], [8.913, 6.61, 11.623], [3.48, 8.329, 11.894], [9.147, 3.828, 6.732], [1.614, 5.299, 5.473], [5.154, 2.902, 11.825], [8.038, 7.598, 5.27], [1.598, 0.23, 5.52], [6.657, 4.666, 8.867], [1.607, 3.85, 6.278], [4.051, 5.562, 8.79], [10.165, 6.702, 6.636], [6.602, 9.758, 5.749], [7.035, 0.866, 10.83], [1.216, 6.734, 6.197], [1.423, 1.586, 12.47], [-0.403, 1.117, 15.312], [4.874, 9.731, 9.642], [2.69, 1.112, 6.353], [6.261, 5.509, 12.54], [2.56, 6.98, 12.0], [9.263, 9.555, 11.366], [3.993, 8.581, 10.363], [1.442, 0.061, 11.87], [8.066, 5.465, 8.788], [4.894, 3.519, 10.342], [7.827, 5.863, 12.55], [8.619, 6.443, 6.234], [5.19, 9.317, 8.121], [2.451, 5.576, 8.544], [8.099, 9.102, 5.9], [5.041, 4.097, 22.701], [3.571, 7.597, 24.088], [2.275, 2.35, 24.463], [3.8, 3.998, 18.449], [4.718, 9.347, 24.514], [1.226, 5.849, 20.864], [9.277, 0.654, 18.868], [7.57, 4.098, 22.511], [5.213, 6.112, 16.793], [6.157, 5.847, 22.992], [0.907, 2.35, 22.988], [1.288, 4.315, 18.802], [8.923, 5.885, 20.784], [9.686, 6.078, 14.742], [0.908, 9.349, 22.986], [-0.172, 5.908, 19.298], [9.969, 2.347, 24.515], [2.549, 0.562, 20.313], [8.931, 9.386, 20.696], [2.276, 9.352, 24.461], [2.274, 5.853, 24.462], [3.571, 0.597, 24.091], [7.818, 4.107, 20.45], [3.963, 0.645, 18.525], [2.574, 4.109, 20.331], [2.217, 6.113, 16.598], [2.573, 9.838, 16.621], [8.923, 2.342, 20.703], [5.291, 9.311, 19.097], [2.321, 7.599, 22.504], [6.399, 7.575, 18.939], [4.716, 5.846, 24.513], [-0.423, 5.916, 17.198], [7.525, 5.85, 24.467], [6.413, 2.382, 20.835], [5.264, 2.369, 19.102], [-0.209, 4.1, 22.702], [6.409, 9.319, 20.838], [-0.208, 7.599, 22.7], [9.969, 9.349, 24.514], [8.822, 7.598, 24.094], [7.102, 4.208, 15.334], [1.026, 3.979, 15.33], [5.292, 5.841, 19.032], [6.4, 4.124, 18.914], [-0.151, 9.326, 19.211], [3.57, 4.096, 24.092], [7.571, 0.599, 22.509], [1.204, 9.327, 20.861], [7.527, 2.351, 24.468], [7.572, 7.598, 22.509], [-0.156, 2.401, 19.118], [3.74, 5.822, 20.372], [6.158, 2.349, 22.993], [1.172, 2.348, 20.706], [3.958, 4.165, 15.519], [3.87, 7.588, 18.519], [2.321, 0.599, 22.505], [5.043, 0.599, 22.701], [8.824, 0.597, 24.092], [-0.208, 0.599, 22.697], [0.906, 5.85, 22.988], [2.546, 7.593, 20.326], [4.718, 2.348, 24.518], [6.159, 9.348, 22.991], [7.86, 0.629, 20.414], [5.045, 7.598, 22.7], [8.821, 4.098, 24.095], [7.526, 9.351, 24.466], [7.801, 7.612, 20.444], [2.318, 4.099, 22.507], [9.968, 5.849, 24.516], [0.849, 8.55, 14.872], [1.173, 7.594, 18.911], [4.44, 0.62, 16.399], [5.459, 9.367, 16.936], [9.104, 3.652, 15.086], [7.369, 8.59, 14.495], [3.719, 9.346, 20.405], [5.625, 8.311, 14.726], [3.662, 7.044, 16.848], [1.283, 0.332, 18.815], [5.4, 2.224, 16.989], [3.849, 7.918, 15.3], [-0.154, 9.225, 17.078], [3.7, 2.342, 20.445], [0.986, 0.318, 16.193], [6.033, 3.923, 12.698], [9.22, 3.543, 13.319], [8.335, 0.346, 11.62], [2.754, 1.68, 15.701], [6.401, 5.848, 20.818], [9.05, 3.179, 16.808], [5.552, 4.948, 15.44], [0.165, 7.213, 15.96], [9.3, 4.136, 19.08], [6.414, 0.587, 18.98], [9.164, 7.607, 18.956], [4.822, 8.276, 12.788], [0.991, 2.281, 17.343], [2.346, 3.868, 16.679]]}, "run_times": ["melt and quench of 2 cells with the learned potential PET-MAD, 64 runs (173 atoms): 2,999 to 6,741 s each on 4 vCPUs (AMD EPYC, Intel Xeon).", "r²SCAN relaxation, 126 runs (173 atoms): 633 to 6,068 s each on 16 vCPUs (AMD EPYC, Intel Xeon).", "HSE06 single point, 4 runs (173 atoms): 687 to 966 s each on 16 vCPUs (AMD EPYC, Intel Xeon)."]}